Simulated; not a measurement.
{"formula": "FeSb2S4", "space_group": "Pnma", "property": "a calculation that gave no result", "of": {"calculation": "magnetocrystalline anisotropy", "settings": {"functional": "r2SCAN", "self-consistent": false}}, "method": {"name": "magnetocrystalline anisotropy, for the crystal as relaxed in r²SCAN", "program": "dft"}, "notes": ["The remaining notes are on the crystal's structure and ground state.", "r²SCAN can choose the wrong magnetic order, or give one to a crystal that really has none."], "caution": "The crystal's structure or ground state is in some doubt; see the notes after the results.", "structure": {"cell": {"a": 11.589, "b": 3.753, "c": 14.387}, "sites": [["Fe", "4c", 0.1818, 0.25, 0.1656], ["Sb", "4c", 0.0386, 0.25, 0.6183], ["Sb", "4c", 0.3576, 0.25, 0.4392], ["S", "4c", 0.0737, 0.25, 0.3077], ["S", "4c", 0.201, 0.25, 0.7257], ["S", "4c", 0.2711, 0.25, 0.0081], ["S", "4c", 0.4506, 0.25, 0.5951]], "relaxed_in": "r²SCAN", "starting_structure": "a measured one from the Crystallography Open Database"}, "ground_state": {"method": "r²SCAN", "program": "dft", "energy_above_hull_meV_per_atom": 32, "magnetic_order": "antiferromagnetic"}, "notes_on_the_results": {"notes": ["The anisotropy is not settled, since the spins' response to spin–orbit coupling comes out unstable. An unstable response may be the method's fault, or the calculated collinear order may be no minimum.", "The remaining notes are on the crystal's structure and ground state.", "Without a U, the gap in r²SCAN of a compound with moments on an open d shell can be several times too narrow."]}, "run_times": {"this_calculation": ["r²SCAN single point with force-theorem magnetic anisotropy, stopped by an error, 3 runs (56 atoms, 12 k-points, spin-polarised): 6.5 to 10 min each on 16 vCPUs (AMD EPYC), summing to 25 min."]}}